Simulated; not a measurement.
{"series": "Wet etching by HCl, with 3 further water molecules: Si–OSiH₃, with OSiH₃ or CH₃ on the centre", "what_changes": "the number of CH₃ groups on the centre", "about": "These values are gathered from the members' own records, and the series may have further members that aren't given here. A pair of members is compared in the methods that have both. The methods disagree on it if two put it in opposite orders, each by more than any stated margin, and it's otherwise too close to tell if one is within that margin. Signs are counted likewise. A percentage is null where the mean size is within the margin. Agreement between methods doesn't show that they're right.", "quantities": [{"quantity": "the free-energy barrier at 25 °C, in kJ/mol, as the largest rise from the separate reactants, their complex or an intermediate", "methods_and_checks": ["Each cluster is a free molecule, whose name gives the bond that breaks after a dash, or as atoms 1 and 2 of its SMILES, and one step's rate isn't a film's etch rate. The functionals' values are def2-TZVPD single points by PySCF 2.15.1, in SMD water unless another continuum is named, on B3LYP-D4's structures, which a learned potential proposed, and with B3LYP-D4's vibrations. Any CCSD(T) is Psi4 1.11's DLPNO, with MP2's correction to the basis limit and ωB97M-V's solvation. The separate reactants are the cluster alone, and the etchant with its waters, each at 1 mol/L but for water, which is pure. Every method's barrier is along the path whose top is the lowest found by ωB97M-V, though it may start from a minimum beside that path, and every method's highest free energy is on that same path, which needn't be the lowest by the other methods. These calculations missed their check against measurements. ωB97M-V's barriers are 13 kJ/mol (17%) off on average for molecules in water, and order 49 of 53 clearly different pairs rightly, but its differences are about as far off as the measured ones are large. Against films' etch rates it's 27 kJ/mol (30%) off for Si, Ge and their compounds, and 44 (54%) too low for metals' oxides. It orders only 24 of 35 clear pairs of films rightly, and wrongly makes nitride faster than silica in dilute HF, and Ge slower than Si in H₂O₂.", "The etchant's parts start together, and the cost of bringing them together from a dilute bath is left out."], "members": [{"member": "Si(OSiH₃)₂(CH₃)–OSiH₃", "note": "Direct. Its zero leaves out the coming together of Cl⁻ and H₃O⁺ from a dilute bath, whose free energy is +22 kJ/mol by ωB97M-V at 1 mol/L, from three waters round each.", "ωB97M-V": 88.5, "PBE0-D3(BJ)": 98.3, "r²SCAN-D4": 101.2, "LC-ωPBE-D3(BJ)": 90.2, "ωB97M-V in C-PCM": 89.0}, {"member": "Si(CH₃)₃–OSiH₃", "note": "Direct. Its zero leaves out the coming together of Cl⁻ and H₃O⁺ from a dilute bath, whose free energy is +22 kJ/mol by ωB97M-V at 1 mol/L, from three waters round each.", "ωB97M-V": 87.2, "PBE0-D3(BJ)": 95.3, "r²SCAN-D4": 100.2, "LC-ωPBE-D3(BJ)": 91.7, "ωB97M-V in C-PCM": 86.8}], "agreement": {"margin": 4.0, "all methods": {"on_each_member's_sign": {"agree": 2, "disagree": 0}, "on_each_pair's_order": {"agree": 0, "disagree": 0, "too_close_to_tell": 1}}, "PBE0-D3(BJ) against ωB97M-V": {"on_each_member's_sign": {"agree": 2, "disagree": 0}, "on_each_pair's_order": {"agree": 0, "disagree": 0, "too_close_to_tell": 1}, "mean_difference": 8.95, "mean_absolute_difference_as_percent_of_the_mean_size": 10.2, "mean_absolute_difference_in_changes_between_members_as_percent_of_their_mean_size": null}, "r²SCAN-D4 against ωB97M-V": {"on_each_member's_sign": {"agree": 2, "disagree": 0}, "on_each_pair's_order": {"agree": 0, "disagree": 0, "too_close_to_tell": 1}, "mean_difference": 12.9, "mean_absolute_difference_as_percent_of_the_mean_size": 14.6, "mean_absolute_difference_in_changes_between_members_as_percent_of_their_mean_size": null}, "LC-ωPBE-D3(BJ) against ωB97M-V": {"on_each_member's_sign": {"agree": 2, "disagree": 0}, "on_each_pair's_order": {"agree": 0, "disagree": 0, "too_close_to_tell": 1}, "mean_difference": 3.1, "mean_absolute_difference_as_percent_of_the_mean_size": 3.5, "mean_absolute_difference_in_changes_between_members_as_percent_of_their_mean_size": null}, "ωB97M-V in C-PCM against ωB97M-V": {"on_each_member's_sign": {"agree": 2, "disagree": 0}, "on_each_pair's_order": {"agree": 0, "disagree": 0, "too_close_to_tell": 1}, "mean_difference": 0.05, "mean_absolute_difference_as_percent_of_the_mean_size": 0.5, "mean_absolute_difference_in_changes_between_members_as_percent_of_their_mean_size": null}}}, {"quantity": "the path's highest free energy above the separate reactants at 25 °C, in kJ/mol", "methods_and_checks": ["Each cluster is a free molecule, whose name gives the bond that breaks after a dash, or as atoms 1 and 2 of its SMILES, and one step's rate isn't a film's etch rate. The functionals' values are def2-TZVPD single points by PySCF 2.15.1, in SMD water unless another continuum is named, on B3LYP-D4's structures, which a learned potential proposed, and with B3LYP-D4's vibrations. Any CCSD(T) is Psi4 1.11's DLPNO, with MP2's correction to the basis limit and ωB97M-V's solvation. The separate reactants are the cluster alone, and the etchant with its waters, each at 1 mol/L but for water, which is pure. Every method's barrier is along the path whose top is the lowest found by ωB97M-V, though it may start from a minimum beside that path, and every method's highest free energy is on that same path, which needn't be the lowest by the other methods. These calculations missed their check against measurements. ωB97M-V's barriers are 13 kJ/mol (17%) off on average for molecules in water, and order 49 of 53 clearly different pairs rightly, but its differences are about as far off as the measured ones are large. Against films' etch rates it's 27 kJ/mol (30%) off for Si, Ge and their compounds, and 44 (54%) too low for metals' oxides. It orders only 24 of 35 clear pairs of films rightly, and wrongly makes nitride faster than silica in dilute HF, and Ge slower than Si in H₂O₂.", "The etchant's parts start together, and the cost of bringing them together from a dilute bath is left out."], "members": [{"member": "Si(OSiH₃)₂(CH₃)–OSiH₃", "ωB97M-V": 88.5, "PBE0-D3(BJ)": 98.3, "r²SCAN-D4": 101.2, "LC-ωPBE-D3(BJ)": 90.2, "ωB97M-V in C-PCM": 89.0}, {"member": "Si(CH₃)₃–OSiH₃", "ωB97M-V": 87.2, "PBE0-D3(BJ)": 95.3, "r²SCAN-D4": 100.2, "LC-ωPBE-D3(BJ)": 91.7, "ωB97M-V in C-PCM": 86.8}], "agreement": {"margin": 4.0, "all methods": {"on_each_member's_sign": {"agree": 2, "disagree": 0}, "on_each_pair's_order": {"agree": 0, "disagree": 0, "too_close_to_tell": 1}}, "PBE0-D3(BJ) against ωB97M-V": {"on_each_member's_sign": {"agree": 2, "disagree": 0}, "on_each_pair's_order": {"agree": 0, "disagree": 0, "too_close_to_tell": 1}, "mean_difference": 8.95, "mean_absolute_difference_as_percent_of_the_mean_size": 10.2, "mean_absolute_difference_in_changes_between_members_as_percent_of_their_mean_size": null}, "r²SCAN-D4 against ωB97M-V": {"on_each_member's_sign": {"agree": 2, "disagree": 0}, "on_each_pair's_order": {"agree": 0, "disagree": 0, "too_close_to_tell": 1}, "mean_difference": 12.9, "mean_absolute_difference_as_percent_of_the_mean_size": 14.6, "mean_absolute_difference_in_changes_between_members_as_percent_of_their_mean_size": null}, "LC-ωPBE-D3(BJ) against ωB97M-V": {"on_each_member's_sign": {"agree": 2, "disagree": 0}, "on_each_pair's_order": {"agree": 0, "disagree": 0, "too_close_to_tell": 1}, "mean_difference": 3.1, "mean_absolute_difference_as_percent_of_the_mean_size": 3.5, "mean_absolute_difference_in_changes_between_members_as_percent_of_their_mean_size": null}, "ωB97M-V in C-PCM against ωB97M-V": {"on_each_member's_sign": {"agree": 2, "disagree": 0}, "on_each_pair's_order": {"agree": 0, "disagree": 0, "too_close_to_tell": 1}, "mean_difference": 0.05, "mean_absolute_difference_as_percent_of_the_mean_size": 0.5, "mean_absolute_difference_in_changes_between_members_as_percent_of_their_mean_size": null}}}, {"quantity": "the free energy of the whole reaction with the neutral reagent, between separate molecules with no explicit water at 25 °C, in kJ/mol", "methods_and_checks": ["Each cluster is a free molecule, whose name gives the bond that breaks after a dash, or as atoms 1 and 2 of its SMILES, and one step's rate isn't a film's etch rate. The functionals' values are def2-TZVPD single points by PySCF 2.15.1, in SMD water unless another continuum is named, on B3LYP-D4's structures, which a learned potential proposed, and with B3LYP-D4's vibrations. Any CCSD(T) is Psi4 1.11's DLPNO, with MP2's correction to the basis limit and ωB97M-V's solvation. The separate reactants are the cluster alone, and the etchant with its waters, each at 1 mol/L but for water, which is pure.", "Against eight measured equilibria, ωB97M-V's net reactions are 28 kJ/mol (109%) too favourable for the four in which HF replaces a borate's OH, and 6 (47%) off on average for the rest."], "members": [{"member": "Si(OSiH₃)₂(CH₃)–OSiH₃", "ωB97M-V": 8.7, "PBE0-D3(BJ)": 4.9, "r²SCAN-D4": 8.6, "LC-ωPBE-D3(BJ)": 10.3, "CCSD(T)": 9.9, "ωB97M-V in C-PCM": 15.1}, {"member": "Si(CH₃)₃–OSiH₃", "ωB97M-V": -6.8, "PBE0-D3(BJ)": -11.5, "r²SCAN-D4": -6.7, "LC-ωPBE-D3(BJ)": -6.1, "CCSD(T)": -5.5, "ωB97M-V in C-PCM": -0.4}], "agreement": {"margin": 4.0, "all methods": {"on_each_member's_sign": {"agree": 1, "disagree": 0, "too_close_to_tell": 1}, "on_each_pair's_order": {"agree": 1, "disagree": 0}}, "PBE0-D3(BJ) against ωB97M-V": {"on_each_member's_sign": {"agree": 2, "disagree": 0}, "on_each_pair's_order": {"agree": 1, "disagree": 0}, "mean_difference": -4.25, "mean_absolute_difference_as_percent_of_the_mean_size": 54.8, "mean_absolute_difference_in_changes_between_members_as_percent_of_their_mean_size": 5.8}, "r²SCAN-D4 against ωB97M-V": {"on_each_member's_sign": {"agree": 2, "disagree": 0}, "on_each_pair's_order": {"agree": 1, "disagree": 0}, "mean_difference": 0.0, "mean_absolute_difference_as_percent_of_the_mean_size": 1.3, "mean_absolute_difference_in_changes_between_members_as_percent_of_their_mean_size": 1.3}, "LC-ωPBE-D3(BJ) against ωB97M-V": {"on_each_member's_sign": {"agree": 2, "disagree": 0}, "on_each_pair's_order": {"agree": 1, "disagree": 0}, "mean_difference": 1.15, "mean_absolute_difference_as_percent_of_the_mean_size": 14.8, "mean_absolute_difference_in_changes_between_members_as_percent_of_their_mean_size": 5.8}, "CCSD(T) against ωB97M-V": {"on_each_member's_sign": {"agree": 2, "disagree": 0}, "on_each_pair's_order": {"agree": 1, "disagree": 0}, "mean_difference": 1.25, "mean_absolute_difference_as_percent_of_the_mean_size": 16.1, "mean_absolute_difference_in_changes_between_members_as_percent_of_their_mean_size": 0.6}, "ωB97M-V in C-PCM against ωB97M-V": {"on_each_member's_sign": {"agree": 1, "disagree": 0, "too_close_to_tell": 1}, "on_each_pair's_order": {"agree": 1, "disagree": 0}, "mean_difference": 6.4, "mean_absolute_difference_as_percent_of_the_mean_size": 82.6, "mean_absolute_difference_in_changes_between_members_as_percent_of_their_mean_size": 0.0}}}]}